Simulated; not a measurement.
{"formula": "GeAs2Te4", "space_group": "R-3m", "property": "point defect", "of": {"defect": "Te vacancy", "site": ["Te", "6c", 0, 0, 0.1295]}, "method": {"name": "HSE06 supercell at one k-point, with the atoms held where r²SCAN+rVV10 left them after a search in PBEsol, and corrected for its size", "program": "VASP 6.6.1, with our DFT code for the band gap and the permittivities, and pydefect 0.10.1 for the correction", "known_error": "Seven anion vacancies' levels were 0.5 eV from measured ones on average."}, "notes": ["The remaining notes are on the crystal's structure and ground state.", "The ground state's two gaps alone don't show whether spin–orbit coupling has inverted the bands.", "With spin–orbit coupling a gap in r²SCAN+rVV10 is usually too narrow, unless the bands are inverted, so it needn't be nearer the real one than the gap without."], "caution": "Some of these results are doubtful; see the notes after them.", "structure": {"cell": {"a": 4.094, "c": 39.769}, "sites": [["Ge", "3a", 0, 0, 0], ["As", "6c", 0, 0, 0.4237], ["Te", "6c", 0, 0, 0.1295], ["Te", "6c", 0, 0, 0.2896]], "relaxed_in": "r²SCAN+rVV10", "starting_structure": "a calculated one from the Materials Project"}, "values": {"host_band_gap_eV": 0.45, "further_charges_may_be_stable": true}, "ground_state": {"method": "r²SCAN+rVV10", "program": "our DFT code", "energy_above_hull_meV_per_atom": 22, "magnetic_order": "none"}, "notes_on_the_results": {"notes": ["Charges from +2 to 0 were calculated, in a supercell of 49 atoms whose images lie 10.8 Å apart. There, at one mean-value k-point, away from Γ, VASP relaxed eight defect structures with PBEsol, and then, with r²SCAN+rVV10, the best at each charge that the defect held. A relaxation stops, often at its first step in the second functional, once it is predicted to gain under 4 meV more in the first or 8 meV in the second, and that gain is counted. One that runs out of steps may have up to 50 meV left. The size correction (after Kumagai and Oba) uses a static permittivity taken as 78 to over 200 by axis. In our DFT code's perturbation theory with r²SCAN a polar vibration is imaginary, at 68i cm⁻¹, perhaps only for want of k-points, and that vibration is taken as real and very soft. That functional gives this crystal a direct gap of only 0.49 eV, so the permittivity is a rough one, from a coarse k-mesh that avoids the points of high symmetry. Of two sites it is on the one that is lowest at a charge of +2, by 0.29 eV in PBEsol. Its other charges were started only there, and on another site its levels may differ.", "VASP then ran HSE06 on three of the defect's structures and on the perfect cell, with the atoms held. Those are the states that were stable in r²SCAN or might become so, and the hybrid hasn't tested any other charge. The valence-band top is the perfect cell's highest level, moved by r²SCAN's step from its k-point to the true top, and the gap of 0.4 eV is HSE06's by our DFT code. These values leave out spin–orbit coupling, which narrows the ground state's gap by 0.15 eV.", "As the Fermi level rises through the gap, the defect's charge goes from +2 to 0. (+2/0) lies 0.41 eV above the valence-band top and 0.04 eV below the conduction-band bottom. It takes more than one electron at once, but there the charge +1 lies 0.03 eV higher by a hydrogen-like estimate, so near that a negative U isn't shown. No negative state was found to be stable in the gap.", "Counting from the valence-band top, the study from r²SCAN+rVV10's energies, in the same gap, has (+2/0) at 0.27 eV.", "At a charge of +2, its 3 nearest As (at first 2.83 Å away) move about 0.25 Å outwards. At a charge of 0, its 3 nearest As (at first 2.83 Å away) move by up to 0.3 Å outwards and 0.3 Å inwards.", "No run was made at a negative charge, since the search stops where PBEsol shows no level of the defect's own for more electrons, so such a state isn't ruled out.", "The remaining notes are on the crystal's structure and ground state.", "In r²SCAN+rVV10, a gap as narrow as this crystal's is often half the real one, or less."]}, "run_times": {"this_property": ["Our DFT code, r²SCAN single point, 2 runs (7 atoms): 7 s (64 k-points) and 8 s (256 k-points) on 4 vCPUs (AMD EPYC).", "Our DFT code, r²SCAN single point with band energies, 6 runs (7 atoms): from 8 s (128 k-points, bands at 11 k-points) to 15 s (128 k-points, bands at 90 k-points) on 4 vCPUs, summing to 61 s.", "Our DFT code, HSE06 single point with band energies, 3 runs (7 atoms, 100 k-points): from 32 min (bands at 11 k-points) to 41 min (bands at 12 k-points) on 16 vCPUs (AMD EPYC), summing to 1.8 h.", "Our DFT code, r²SCAN DFPT permittivity and Born charges with their ground state (7 atoms, 49 k-points): 4.8 min on 4 vCPUs (AMD EPYC).", "Our DFT code, r²SCAN DFPT Γ-point phonons with their ground state (7 atoms, 49 k-points): 11 min on 4 vCPUs (AMD EPYC).", "pydefect, finite-size charge corrections, 9 runs: 2 to 4 s each on 4 vCPUs, summing to 21 s.", "Its runs, timed or not, include those on the perfect crystal, and the semilocal search for the defect's structures."]}}